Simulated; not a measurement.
{"formula": "ZrO2", "space_group": "Fm-3m", "property": "the electronic and static permittivities, Born charges and optical vibrations at Γ", "method": {"name": "the dielectric response, starting from the crystal as relaxed in PBE", "program": "our DFT code", "run_in": "PBE", "as_run": ["Our DFT code calculated the response to a field and the vibrations at Γ by perturbation theory in PBE, for the relaxed crystal."], "by_quantity": ["birefringence: PBE, of the electrons alone, at long wavelengths; in size", "refractive index: PBE, of the electrons alone, at long wavelengths"], "in_general": "Perturbation theory gives the electronic permittivity and, except in most magnets, the Born charges. Where it can't take the ground state's functional, another stands in. Harmonic vibrations give the ions' part. Against measurements, r²SCAN's electronic permittivity was typically 5% off (HSE06's 2%), at worst 31% high or 66% low, and the top frequency 3%. Across 120 crystals, r²SCAN's static permittivity was typically 4% off below 20, and 21% above. Our DFT code gives the electrons' response and force constants. A repeat uses VASP. Our own scripts take slopes where runs give only forces or Berry phases, impose symmetry and sum rules, find the modes, and apply Gonze and Lee's formulas.", "caveats": ["Pure ZrO₂ is cubic only when very hot. Cubic crystals measured at room temperature usually hold Y or Ca, with O vacancies. This is the pure oxide."]}, "notes": ["Our DFT code calculated the response to a field and the vibrations at Γ by perturbation theory in PBE, for the relaxed crystal."], "values": {"electronic_permittivity": 5.82, "static_permittivity": 48.8, "refractive_index": 2.412, "birefringence": 0, "lowest_optical_vibration_at_Γ_in_cm⁻¹": 218, "highest_vibration_at_Γ_without_the_longitudinal_shift_in_cm⁻¹": 549, "highest_vibration_at_Γ_with_the_longitudinal_shift_in_cm⁻¹": 633}, "structure": {"cell": {"a": 5.116}, "sites": [["Zr", "4a", 0, 0, 0], ["O", "8c", 0.25, 0.25, 0.25]], "relaxed_in": "PBE", "starting_structure": "a measured one from the Crystallography Open Database"}, "notes_on_the_results": {"notes": ["Electronic permittivity ε∞, with the ions held: 5.82. Well below the gap and above the vibrations, the mean gives a refractive index of 2.412.", "Born charges in e, as means over directions: Zr +5.75, O −2.87.", "Static permittivity, with the ions free and the cell held: 48.8. The ions' part comes from the vibration at 218 cm⁻¹, whose kinetic energy is 74% O and 26% Zr.", "Optical vibrations at Γ, without the longitudinal shift, in cm⁻¹: 218* (×3), 549 (×3). Those marked * are infrared-active. The lowest one's kinetic energy is 74% O and 26% Zr, and the highest one's 100% O. With the field that a long polar wave brings, the highest frequency in any direction is 633 cm⁻¹, and that vibration's kinetic energy is 74% O and 26% Zr."]}, "run_times": {"this_calculation": ["Our DFT code, PBE DFPT Γ-point phonons, permittivity and Born charges with their ground state (3 atoms, 7×7×7 k-mesh, 8×8×8 k-mesh for the field's response in a reduced basis): 8 s on 4 vCPUs (Intel Xeon)."]}}